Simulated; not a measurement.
{"formula": "Y8As4PS3", "space_group": "R-3m", "property": "Bader charges", "method": {"name": "r²SCAN, with Bader's analysis of the density", "program": "our DFT code", "known_error": "In our tests on over 100 crystals, our DFT code's and VASP's mean charges of an element differed by 0.01 e in the median, and by about 0.3 e at most, in perchlorates, where our DFT code's match a calculation with all the electrons."}, "notes": ["A Bader charge is not an oxidation state: in a salt it's usually smaller, and in an alloy it also counts how the atoms share the space.", "Our own script averages the atoms' charges, and gives any maximum of the density on a bond between two like atoms of a non-metal or metalloid to those atoms.", "Electrons between the atoms, as in an electride, count as an atom's unless the density has a maximum there."], "values": {"mean_charges_e": {"Y": 1.8, "As": -1.91, "P": -2.0, "S": -1.6}, "mean_basin_volumes_Å3": {"Y": 15.4, "As": 32.4, "P": 31.2, "S": 28.7}}, "structure": {"cell": {"a": 8.068, "c": 19.699}, "sites": [["Y", "6c", 0, 0, 0.2504], ["Y", "18h", 0.1649, 0.8351, 0.5826], ["As", "3a", 0, 0, 0], ["As", "9e", 0.5, 0, 0], ["P", "3b", 0, 0, 0.5], ["S", "9d", 0.5, 0, 0.5]], "relaxed_in": "r²SCAN", "starting_structure": "a calculated one from the Alexandria database"}, "ground_state": {"method": "r²SCAN", "program": "our DFT code", "energy_above_hull_meV_per_atom": 8, "magnetic_order": "none"}, "run_times": {"this_property": ["Our DFT code, r²SCAN single point with Bader charges (16 atoms, 676 k-points): 27 s on 16 vCPUs (AMD EPYC)."]}}